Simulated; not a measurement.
{"formula": "C16H24Br2N4O2S2", "space_group": "P-1", "property": "electric field gradients and quadrupole couplings", "method": {"name": "r²SCAN+rVV10", "program": "dft", "known_error": "In our tests on 74 crystals, 83 quadrupole couplings of various elements lay typically 10% from the measured ones, and within 25% four times in five, though small ones can be far off."}, "notes": ["The gradients are for atoms at rest. Vzz is the tensor's principal value of largest size. A coupling is the size of eQVzz/h, for the isotope's tabulated quadrupole moment Q (Stone, IAEA, INDC(NDS)-0833, 2021). A site's number counts its element's sites in the structure's order.", "Our tests had no ²H, and no ¹⁴N in a molecule. Where water or a CH₃, NH₃ or NH₄ group turns, a measured coupling is an average, and can be far smaller.", "The remaining notes are on the crystal's structure and ground state.", "In a crystal of molecules, the gap in r²SCAN+rVV10 was typically 35 to 45% narrower than by G₀W₀ in our tests."], "caution": "Some of these results are doubtful; see the notes after them.", "structure": {"cell": {"a": 7.216, "b": 8.222, "c": 8.893, "alpha": 74.96, "beta": 85.26, "gamma": 77.22}, "sites": [["C", "2i", 0.0741, 0.1411, 0.4176], ["C", "2i", 0.1061, 0.8341, 0.5125], ["C", "2i", 0.1108, 0.3874, 0.7314], ["C", "2i", 0.1812, 0.9748, 0.4293], ["C", "2i", 0.1644, 0.2185, 0.8451], ["C", "2i", 0.1745, 0.0586, 0.8281], ["C", "2i", 0.2828, 0.9831, 0.0758], ["C", "2i", 0.3709, 0.944, 0.3449], ["H", "2i", 0.015, 0.4804, 0.7848], ["H", "2i", 0.0399, 0.3717, 0.634], ["H", "2i", 0.1339, 0.2507, 0.356], ["H", "2i", 0.1388, 0.0244, 0.7264], ["H", "2i", 0.1898, 0.705, 0.5213], ["H", "2i", 0.2372, 0.4394, 0.6867], ["H", "2i", 0.2452, 0.7975, 0.9613], ["H", "2i", 0.2996, 0.5358, 0.0598], ["H", "2i", 0.3426, 0.5767, 0.88], ["H", "2i", 0.3703, 0.7497, 0.2259], ["H", "2i", 0.4265, 0.0624, 0.3082], ["H", "2i", 0.4744, 0.8452, 0.4199], ["O", "2i", 0.2441, 0.6007, 0.959], ["N", "2i", 0.2396, 0.9282, 0.9568], ["N", "2i", 0.3559, 0.8806, 0.2081], ["S", "2i", 0.2374, 0.2054, 0.0319], ["Br", "2i", 0.4201, 0.4483, 0.3025]], "relaxed_in": "r²SCAN+rVV10", "starting_structure": "a measured one from the Crystallography Open Database"}, "values": {"sites": {"C1": {"Vzz_1e21_V_per_m2": 3.13, "asymmetry": 0.08}, "C2": {"Vzz_1e21_V_per_m2": 3.07, "asymmetry": 0.05}, "C3": {"Vzz_1e21_V_per_m2": 1.51, "asymmetry": 0.05}, "C4": {"Vzz_1e21_V_per_m2": 2.64, "asymmetry": 0.47}, "C5": {"Vzz_1e21_V_per_m2": -2.38, "asymmetry": 0.76}, "C6": {"Vzz_1e21_V_per_m2": -2.33, "asymmetry": 0.45}, "C7": {"Vzz_1e21_V_per_m2": 1.13, "asymmetry": 0.58}, "C8": {"Vzz_1e21_V_per_m2": 3.44, "asymmetry": 0.39}, "H1": {"Vzz_1e21_V_per_m2": 2.79, "asymmetry": 0.06, "isotope": "2H", "quadrupole_coupling_size_MHz": 0.192, "highest_NQR_line_MHz": 0.147}, "H2": {"Vzz_1e21_V_per_m2": 2.82, "asymmetry": 0.05, "isotope": "2H", "quadrupole_coupling_size_MHz": 0.195, "highest_NQR_line_MHz": 0.149}, "H3": {"Vzz_1e21_V_per_m2": 2.77, "asymmetry": 0.07, "isotope": "2H", "quadrupole_coupling_size_MHz": 0.191, "highest_NQR_line_MHz": 0.147}, "H4": {"Vzz_1e21_V_per_m2": 2.88, "asymmetry": 0.1, "isotope": "2H", "quadrupole_coupling_size_MHz": 0.199, "highest_NQR_line_MHz": 0.154}, "H5": {"Vzz_1e21_V_per_m2": 2.79, "asymmetry": 0.07, "isotope": "2H", "quadrupole_coupling_size_MHz": 0.193, "highest_NQR_line_MHz": 0.148}, "H6": {"Vzz_1e21_V_per_m2": 2.66, "asymmetry": 0.05, "isotope": "2H", "quadrupole_coupling_size_MHz": 0.183, "highest_NQR_line_MHz": 0.14}, "H7": {"Vzz_1e21_V_per_m2": 1.97, "asymmetry": 0.25, "isotope": "2H", "quadrupole_coupling_size_MHz": 0.136, "highest_NQR_line_MHz": 0.11}, "H8": {"Vzz_1e21_V_per_m2": 3.49, "asymmetry": 0.1, "isotope": "2H", "quadrupole_coupling_size_MHz": 0.241, "highest_NQR_line_MHz": 0.187}, "H9": {"Vzz_1e21_V_per_m2": 3.49, "asymmetry": 0.11, "isotope": "2H", "quadrupole_coupling_size_MHz": 0.241, "highest_NQR_line_MHz": 0.187}, "H10": {"Vzz_1e21_V_per_m2": 2.91, "asymmetry": 0.22, "isotope": "2H", "quadrupole_coupling_size_MHz": 0.201, "highest_NQR_line_MHz": 0.162}, "H11": {"Vzz_1e21_V_per_m2": 2.59, "asymmetry": 0.06, "isotope": "2H", "quadrupole_coupling_size_MHz": 0.179, "highest_NQR_line_MHz": 0.137}, "H12": {"Vzz_1e21_V_per_m2": 2.6, "asymmetry": 0.06, "isotope": "2H", "quadrupole_coupling_size_MHz": 0.18, "highest_NQR_line_MHz": 0.138}, "O": {"Vzz_1e21_V_per_m2": -12.5, "asymmetry": 0.9, "isotope": "17O", "quadrupole_coupling_size_MHz": 7.77, "highest_NQR_line_MHz": 2.09}, "N1": {"Vzz_1e21_V_per_m2": -4.98, "asymmetry": 0.89, "isotope": "14N", "quadrupole_coupling_size_MHz": 2.46, "highest_NQR_line_MHz": 2.39}, "N2": {"Vzz_1e21_V_per_m2": -8.55, "asymmetry": 0.35, "isotope": "14N", "quadrupole_coupling_size_MHz": 4.23, "highest_NQR_line_MHz": 3.54}, "S": {"Vzz_1e21_V_per_m2": 18.6, "asymmetry": 0.73, "isotope": "33S", "quadrupole_coupling_size_MHz": 31.2, "highest_NQR_line_MHz": 16.9}, "Br": {"Vzz_1e21_V_per_m2": -3.85, "asymmetry": 0.75, "Vzz_axis": "at 53° to the line to its nearest atom, an H", "isotope": "79Br", "quadrupole_coupling_size_MHz": 28.8, "highest_NQR_line_MHz": 15.7}}}, "ground_state": {"method": "r²SCAN+rVV10", "program": "dft", "energy_above_hull_meV_per_atom": 158, "magnetic_order": "none"}, "notes_on_the_results": {"notes": ["By Löwdin's projections, Br's p orbital along the axis of Vzz holds 1.90 electrons, and the two across it 1.88 each on average. These counts move charge from anions to cations, so they compare only between sites with like neighbours, and to about 0.03 electron. In our tests an imbalance of under 0.2 electron followed the gradient poorly.", "Where the asymmetry is near 1, Vzz's sign and axis say little.", "The remaining notes are on the crystal's structure and ground state.", "Its volume ends 7% smaller than in the measured structure from which it began. The calculation leaves out thermal and zero-point expansion."]}, "run_times": {"this_property": ["r²SCAN+rVV10 single point with electric field gradients (50 atoms, 80 k-points): 17 s on 16 vCPUs (AMD EPYC).", "r²SCAN+rVV10 single point (50 atoms, 80 k-points): 28 s on 16 vCPUs (AMD EPYC).", "Together these used 12 vCPU-minutes."]}}